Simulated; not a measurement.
{"formula": "Sr2Au3Sn4Ge", "space_group": "P-4m2", "property": "plasma frequency and Fermi velocity", "method": {"name": "r²SCAN", "program": "The DFT code and BoltzTraP2 26.3.1", "known_error": "In our tests on 28 metals, its plasma frequencies missed the measured ones by 13% in the median and were mostly too high, most of all in the magnets Fe and FeSn, at 1.7 and 2.6 times the measured."}, "notes": ["BoltzTraP2 interpolated the bands from 3570 irreducible k-points. The sums over the Fermi surface are at 300 K, without spin–orbit coupling. The plasma frequency is Drude's, unscreened. All electrons are taken to have one mean free path λ, which isn't calculated. Correlations that make electrons heavier are left out.", "The remaining notes are on the crystal's structure and ground state.", "r²SCAN puts grey tin, the reference for Sn, about 0.1 eV per atom too far below white tin, the metal (against the real difference in Mehl et al., arXiv:2010.07168). So a metal's formation energy can be about 0.1 eV too high for each Sn atom, as our fit to measured intermetallics also finds, with a wide scatter. That changes its energy above the hull only where elemental Sn is a competing phase."], "structure": {"cell": {"a": 4.727, "c": 11.361}, "sites": [["Sr", "2g", 0, 0.5, 0.2436], ["Au", "1a", 0, 0, 0], ["Au", "2g", 0, 0.5, 0.6359], ["Sn", "1c", 0.5, 0.5, 0.5], ["Sn", "1d", 0, 0, 0.5], ["Sn", "2g", 0, 0.5, 0.8707], ["Ge", "1b", 0.5, 0.5, 0]], "relaxed_in": "r²SCAN", "starting_structure": "a calculated one from the Alexandria database"}, "values": {"plasma_frequency_eV": 3.31, "rms_fermi_velocity_1e5_m_per_s": 5.86, "resistivity_times_mean_free_path_1e-16_ohm_m2": 28.7, "lowest_plasma_frequency_eV": 2.11, "highest_plasma_frequency_eV": 3.77, "resistivity_times_mean_free_path_along_best_axis_1e-16_ohm_m2": 22.8, "resistivity_times_mean_free_path_along_worst_axis_1e-16_ohm_m2": 59.2}, "ground_state": {"method": "r²SCAN", "program": "dft", "energy_above_hull_meV_per_atom": 32, "magnetic_order": "none"}, "notes_on_the_results": {"notes": ["The plasma frequency is 3.77 eV in the ab plane and 2.11 along c, with a root mean square of 3.31. On their own k-mesh, these sums have 0.31 states per eV and atom at the Fermi level.", "The resistivity times λ is 22.8 × 10⁻¹⁶ Ω m² in the ab plane and 59.2 along c, with a harmonic mean of 28.7."]}, "run_times": {"this_property": ["r²SCAN single point with band energies (10 atoms, 196 k-points, bands at 40 k-points): 35 s on 4 vCPUs (AMD EPYC).", "r²SCAN single point with band energies, 12 runs (10 atoms, 196 k-points): from 18 s (bands at 92 k-points) to 62 s (bands at 1,190 k-points) on 16 vCPUs (AMD EPYC), summing to 8.4 min.", "BoltzTraP2, band interpolation and Boltzmann transport, 5 runs (10 atoms, 4 bands): from 3 s (40 irreducible k-points) to 26 s (1,350 irreducible k-points) on 4 vCPUs (Intel Xeon), summing to 47 s.", "BoltzTraP2, band interpolation and Boltzmann transport (10 atoms, 4 bands, 3,570 irreducible k-points): 55 s on 32 vCPUs (AMD EPYC).", "Together these used 2.8 vCPU-hours."]}}